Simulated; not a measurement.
{"material": "amorphous Ti₀.₇Ga₀.₃O₁.₃₅N₀.₃₄ on 4H-SiC", "family": "amorphous insulators on GaN and silicon carbide", "design": {"channel": "4H-SiC", "host": "Ti", "guest": "Ga", "share": 0.3, "nitrogen": 0.2}, "what": "one cell of amorphous Ti₀.₇Ga₀.₃O₁.₃₅N₀.₃₄", "formula": "Ga12Ti29N14O55", "method": "Quenched from the melt with the learned potential PET-MAD, which also gave the vibrations, and relaxed with its cell in r²SCAN (our DFT code). The gap with vibrations is from one snapshot, so its difference from the gap at rest is noisy. A gap is at Γ. It passes over one filled level for every 20 anions, and up to as many empty ones that are spread over fewer than ten atoms. The optical permittivity is from r²SCAN in VASP.", "check_against_measurements": {"summary": "Barriers for holes were compared with 18 photoemission values from three groups, mostly of simple oxides on GaN. A change of insulator within one group's values was 0.63 eV off, against 1.03 eV for predicting no change, but among the metal oxides alone it was hardly better than predicting no change. Barriers for electrons failed the same check (1.6 eV off, no better than no change), and oxynitrides, the interface's own dipole and the other properties are unchecked.", "properties": {"barrier for holes": {"bar": "missed, with an error in a change of 0.63 eV, where 0.5 was allowed and predicting no change gives 1.03", "least_change_taken_as_resolved": "0.65 eV"}}, "failed": {"barrier for electrons": "an error in a change of 1.63 eV, against a bar of 0.50 and 1.60 for predicting no change"}}, "known_limit": "Against 12 measured cases on GaN and SiC, ten of this method's conduction edges were within about 0.8 eV, as often high as low. MgO's was about 3 eV too low, and that of an oxide of Al and Ti 1.5 eV too high. So a change in the barrier for electrons between insulators was no better than predicting none.", "caveats": ["By our own rule, a cell is partly crystallised if its cations' strongest Bragg peak is over half a perfect crystal's. Glassy ones have 0.15 to 0.4 of it, and some lie between.", "The hybrid's gaps of these glasses can miss those of real films by about 2 eV either way. Silica's is 9.9 eV against a measured 8.9 (Afanas'ev and Stesmans, 2000), and MgO's barriers on GaN are 2.3 eV for holes and 0.1 for electrons, against a measured 1.2 and 2.8 (Supardan and colleagues, 2019)."], "quench_ps": 14.1, "partly_crystallised": false, "gap_ev": {"r2scan": 2.459, "hse06": 3.426, "dielectric_dependent_pbe0": 3.741, "dielectric_dependent_pbe0_with_vibrations": 3.8}, "cations": {"Ga": {"anions_around": 4.5, "median_bond_angstrom": 1.899}, "Ti": {"anions_around": 5.414, "median_bond_angstrom": 1.96}}, "largest_force_left_ev_angstrom": 0.034, "structure_from_learned_potential": {"lattice_angstrom": [[11.044, 0.0, 0.0], [0.0, 11.044, 0.0], [0.0, 0.0, 11.044]], "sites_fractional": [["O", 0.218, 0.8822, 0.2684], ["O", 0.3081, 0.1307, 0.302], ["O", 0.0657, 0.9677, 0.8268], ["O", 0.3961, 0.2629, 0.6041], ["O", 0.5854, 0.6033, 0.6455], ["Ga", 0.986, 0.5798, 0.3864], ["O", 0.3184, 0.6724, 0.1816], ["N", 0.0219, 0.7027, 0.7903], ["O", 0.853, 0.8477, 0.7248], ["Ti", 0.0346, 0.8403, 0.7065], ["N", 0.0726, 0.5981, 0.0957], ["Ga", 0.8429, 0.7264, 0.846], ["O", 0.5535, 0.0547, 0.2715], ["O", 0.1186, 0.8487, 0.0475], ["Ti", 0.274, 0.9754, 0.8048], ["O", 0.4468, 0.7949, 0.6546], ["Ga", 0.1656, 0.2438, 0.9498], ["Ti", 0.9321, 0.2853, 0.3328], ["Ti", 0.464, 0.6785, 0.2635], ["Ti", 0.5917, 0.5444, 0.8007], ["Ti", 0.1052, 0.8504, 0.4072], ["O", 0.4158, 0.482, 0.5051], ["O", 0.6904, 0.8994, 0.5175], ["Ti", 0.8578, 0.0048, 0.2836], ["O", 0.2206, 0.8408, 0.7081], ["O", 0.0478, 0.5007, 0.526], ["O", 0.5109, 0.5032, 0.2718], ["O", 0.3169, 0.6006, 0.668], ["O", 0.1944, 0.9605, 0.5011], ["O", 0.6324, 0.9444, 0.7917], ["O", 0.4904, 0.275, 0.1992], ["Ti", 0.7113, 0.5958, 0.5145], ["O", 0.9296, 0.2742, 0.7569], ["O", 0.8932, 0.56, 0.9264], ["N", 0.3665, 0.0372, 0.6716], ["N", 0.7912, 0.1634, 0.3541], ["Ti", 0.7395, 0.9653, 0.6552], ["Ti", 0.033, 0.3361, 0.6302], ["Ti", 0.6709, 0.0396, 0.9457], ["O", 0.381, 0.8789, 0.8782], ["Ti", 0.0836, 0.4263, 0.1482], ["O", 0.8094, 0.3135, 0.9737], ["O", 0.9436, 0.0181, 0.1379], ["O", 0.5936, 0.4551, 0.0089], ["O", 0.8928, 0.0487, 0.6386], ["Ti", 0.3724, 0.9872, 0.243], ["O", 0.5698, 0.6687, 0.4273], ["Ti", 0.6447, 0.4966, 0.1559], ["Ti", 0.9836, 0.6066, 0.6432], ["O", 0.4524, 0.4343, 0.7878], ["N", 0.0994, 0.1716, 0.63], ["N", 0.5622, 0.1697, 0.929], ["O", 0.8232, 0.6047, 0.6495], ["Ti", 0.954, 0.1079, 0.7822], ["Ga", 0.4027, 0.142, 0.9731], ["N", 0.9803, 0.9595, 0.3941], ["Ti", 0.7316, 0.2467, 0.5037], ["Ti", 0.9882, 0.9327, 0.9989], ["Ga", 0.2617, 0.1905, 0.6858], ["O", 0.5649, 0.2465, 0.4259], ["N", 0.2694, 0.1476, 0.8561], ["O", 0.0082, 0.4731, 0.7514], ["Ti", 0.4401, 0.661, 0.5476], ["Ti", 0.8818, 0.1846, 0.045], ["O", 0.0769, 0.7027, 0.3143], ["Ti", 0.7125, 0.7885, 0.1235], ["O", 0.4746, 0.8445, 0.2848], ["N", 0.6581, 0.1355, 0.6103], ["O", 0.5713, 0.6816, 0.1422], ["Ti", 0.3258, 0.7121, 0.7964], ["Ga", 0.6364, 0.3199, 0.9138], ["O", 0.0409, 0.7563, 0.5539], ["O", 0.7093, 0.3633, 0.2253], ["Ga", 0.5336, 0.4139, 0.4107], ["O", 0.4662, 0.6689, 0.8687], ["O", 0.381, 0.0157, 0.0892], ["O", 0.4641, 0.9884, 0.4696], ["Ti", 0.4954, 0.1306, 0.5642], ["Ga", 0.0633, 0.0824, 0.4897], ["Ti", 0.6357, 0.195, 0.2414], ["Ga", 0.5568, 0.8127, 0.8716], ["Ga", 0.6064, 0.9167, 0.3696], ["Ti", 0.0848, 0.5517, 0.9119], ["O", 0.2285, 0.6299, 0.8964], ["O", 0.0616, 0.2064, 0.3745], ["N", 0.8677, 0.8029, 0.0122], ["Ti", 0.3294, 0.271, 0.2195], ["Ga", 0.8581, 0.4135, 0.8382], ["O", 0.8954, 0.3108, 0.5138], ["N", 0.1083, 0.398, 0.9764], ["Ti", 0.3487, 0.9015, 0.5636], ["N", 0.6979, 0.4156, 0.7846], ["N", 0.8326, 0.0638, 0.8973], ["O", 0.6188, 0.8895, 0.0184], ["O", 0.6855, 0.4315, 0.4861], ["Ga", 0.9127, 0.6439, 0.0746], ["O", 0.9737, 0.4497, 0.2881], ["O", 0.2046, 0.3668, 0.6917], ["O", 0.2213, 0.4004, 0.2315], ["O", 0.3351, 0.7501, 0.4593], ["Ti", 0.3553, 0.4308, 0.6615], ["O", 0.9729, 0.2738, 0.1598], ["O", 0.7756, 0.6165, 0.159], ["Ti", 0.1725, 0.7408, 0.1703], ["O", 0.8337, 0.634, 0.4168], ["O", 0.7297, 0.123, 0.1118], ["O", 0.6826, 0.6886, 0.8622], ["O", 0.2944, 0.2402, 0.0641], ["O", 0.0295, 0.147, 0.9582], ["N", 0.7432, 0.8795, 0.2595]]}, "structure_after_r2scan": {"lattice_angstrom": [[10.838, -0.089, -0.085], [-0.089, 11.112, 0.409], [-0.085, 0.409, 11.167]], "sites_fractional": [["O", 0.2151, 0.8866, 0.2688], ["O", 0.3168, 0.1378, 0.2771], ["O", 0.066, 0.9677, 0.8295], ["O", 0.398, 0.2691, 0.6153], ["O", 0.5739, 0.6053, 0.6469], ["Ga", 0.9812, 0.5718, 0.3859], ["O", 0.3142, 0.6688, 0.2029], ["N", 0.0145, 0.705, 0.7857], ["O", 0.8455, 0.8497, 0.7299], ["Ti", 0.0285, 0.85, 0.6971], ["N", 0.0743, 0.596, 0.1009], ["Ga", 0.8461, 0.7198, 0.8501], ["O", 0.5571, 0.0566, 0.2718], ["O", 0.1235, 0.8429, 0.0476], ["Ti", 0.2722, 0.9716, 0.8126], ["O", 0.4389, 0.795, 0.6544], ["Ga", 0.1915, 0.2772, 0.9139], ["Ti", 0.9205, 0.2877, 0.3241], ["Ti", 0.4706, 0.6776, 0.2651], ["Ti", 0.5913, 0.5483, 0.8039], ["Ti", 0.103, 0.8544, 0.4042], ["O", 0.3949, 0.49, 0.5154], ["O", 0.6884, 0.8952, 0.5091], ["Ti", 0.86, 0.007, 0.2621], ["O", 0.2147, 0.842, 0.7161], ["O", 0.0466, 0.5067, 0.5332], ["O", 0.5171, 0.5018, 0.2841], ["O", 0.3076, 0.5963, 0.6799], ["O", 0.1724, 0.966, 0.5121], ["O", 0.6301, 0.9438, 0.7756], ["O", 0.5249, 0.2945, 0.1879], ["Ti", 0.7007, 0.593, 0.5177], ["O", 0.901, 0.2691, 0.732], ["O", 0.8925, 0.5541, 0.9341], ["N", 0.3602, 0.0374, 0.6731], ["N", 0.7839, 0.1547, 0.368], ["Ti", 0.7452, 0.9625, 0.6379], ["Ti", 0.0145, 0.3399, 0.6224], ["Ti", 0.6732, 0.0301, 0.9119], ["O", 0.3889, 0.8746, 0.878], ["Ti", 0.0999, 0.422, 0.1507], ["O", 0.8157, 0.3041, 0.9667], ["O", 0.9611, 0.0166, 0.1192], ["O", 0.6085, 0.4501, 0.0176], ["O", 0.9192, 0.0312, 0.6252], ["Ti", 0.3672, 0.986, 0.2426], ["O", 0.5542, 0.6686, 0.4309], ["Ti", 0.6444, 0.4729, 0.17], ["Ti", 0.9795, 0.612, 0.6446], ["O", 0.4517, 0.4305, 0.806], ["N", 0.0995, 0.1936, 0.6181], ["N", 0.5732, 0.1627, 0.9301], ["O", 0.8166, 0.6087, 0.6487], ["Ti", 0.9594, 0.1144, 0.7845], ["Ga", 0.4086, 0.1334, 0.9693], ["N", 0.9737, 0.9554, 0.3795], ["Ti", 0.7233, 0.2458, 0.4976], ["Ti", 0.9871, 0.9195, 0.9936], ["Ga", 0.2602, 0.1874, 0.6864], ["O", 0.5506, 0.2504, 0.4321], ["N", 0.2708, 0.1351, 0.86], ["O", 0.0033, 0.469, 0.7552], ["Ti", 0.4211, 0.6656, 0.551], ["Ti", 0.9095, 0.1867, 0.0392], ["O", 0.0673, 0.706, 0.3175], ["Ti", 0.7148, 0.7841, 0.1206], ["O", 0.4708, 0.8441, 0.2938], ["N", 0.6603, 0.1271, 0.607], ["O", 0.565, 0.6929, 0.1383], ["Ti", 0.324, 0.7112, 0.7962], ["Ga", 0.6377, 0.3193, 0.9221], ["O", 0.0302, 0.7633, 0.5566], ["O", 0.7456, 0.3591, 0.2415], ["Ga", 0.5118, 0.4153, 0.4336], ["O", 0.4646, 0.6627, 0.8729], ["O", 0.3805, 0.0092, 0.0887], ["O", 0.4465, 0.0011, 0.4714], ["Ti", 0.4877, 0.1295, 0.5664], ["Ga", 0.04, 0.0815, 0.4992], ["Ti", 0.6543, 0.1911, 0.2428], ["Ga", 0.5567, 0.8078, 0.8697], ["Ga", 0.6127, 0.914, 0.3585], ["Ti", 0.0835, 0.56, 0.9207], ["O", 0.2245, 0.6468, 0.9078], ["O", 0.0414, 0.1925, 0.3673], ["N", 0.8698, 0.7889, 0.0143], ["Ti", 0.3564, 0.2769, 0.1942], ["Ga", 0.858, 0.4144, 0.8342], ["O", 0.8916, 0.3192, 0.4969], ["N", 0.1249, 0.4095, 0.9837], ["Ti", 0.3353, 0.9075, 0.5672], ["N", 0.6936, 0.4216, 0.7903], ["N", 0.8436, 0.0571, 0.896], ["O", 0.6275, 0.8896, 0.0055], ["O", 0.6703, 0.4311, 0.5019], ["Ga", 0.9068, 0.6242, 0.0831], ["O", 0.9916, 0.4471, 0.2914], ["O", 0.211, 0.354, 0.7442], ["O", 0.2471, 0.3932, 0.2242], ["O", 0.3058, 0.7617, 0.4748], ["Ti", 0.3531, 0.4278, 0.6824], ["O", 0.9847, 0.2786, 0.1534], ["O", 0.7664, 0.6059, 0.1659], ["Ti", 0.1675, 0.7366, 0.1779], ["O", 0.8257, 0.6197, 0.4162], ["O", 0.7647, 0.1294, 0.1362], ["O", 0.6819, 0.6884, 0.8615], ["O", 0.3262, 0.2608, 0.0367], ["O", 0.0371, 0.1864, 0.9225], ["N", 0.7458, 0.8777, 0.2484]]}, "run_times": ["r²SCAN and HSE06 on the channel's crystal in our DFT code (8 atoms): 8 s on 16 vCPUs (Intel Xeon).", "melt, quench and vibrations of the glass with PET-MAD, 6 runs (110 atoms): 1,100 to 2,588 s each on 4 vCPUs (AMD EPYC, Intel Xeon).", "r²SCAN relaxation of the glass in our DFT code, 6 runs (110 atoms): 147 to 599 s each on 16 vCPUs (Intel Xeon).", "levels of the glass in our DFT code, once with HSE06 and twice with dielectric-dependent PBE0, 6 runs (110 atoms): 507 to 855 s each on 16 vCPUs (Intel Xeon).", "melt and quench of the insulator on the channel with PET-MAD, 10 runs (286 atoms): 1,445 to 2,382 s each on 16 vCPUs (AMD EPYC).", "r²SCAN relaxation of the stack in our DFT code, 10 runs (382 atoms): 236 to 511 s each on 16 vCPUs (Intel Xeon)."]}